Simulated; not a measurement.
{"formula": "Hf2(CN2)N2", "space_group": "P-3m1", "property": "surface energy and band edges", "of": {"face": "(0 0 0 1)", "termination": "N, with Hf at 0.47 Å beneath it as cut"}, "method": {"name": "r²SCAN on a slab, with HSE06 for the band edges that are marked so", "program": "dft", "known_error": "In our tests on ten faces, ionisation energies were on average 0.4 eV off in HSE06 and 0.8 in r²SCAN, and up to 1.1 and 1.7 too low (MgO), and seven faces' affinities 0.3 and 0.4 eV off on average, and up to 0.9 and 1.2; the surface energy is untested."}, "notes": ["The cut breaks 28.0 Hf–Hf (3.33 Å) and 18.7 Hf–N (2.17 Å) bonds per nm², for the two new faces together.", "The slab is bare and stoichiometric. A learned potential (PET-OMat) chose its cut and starting positions, from which r²SCAN relaxed it, with its middle held. A reconstruction may have been missed.", "The values leave out spin–orbit coupling.", "The remaining notes are on the crystal's structure and ground state.", "The gap in r²SCAN is typically 20 to 30% too narrow, by our tests."], "values": {"surface_energy_J_per_m2": 1.49, "ionisation_energy_eV": 6.63, "electron_affinity_eV": 3.83, "ionisation_energy_hse06_eV": 7.1, "electron_affinity_hse06_eV": 3.56, "gap_at_face_eV": 2.8, "tensile_surface_stress_averaged_over_directions_N_per_m": 8.9, "outer_atoms_move_out_from_slab_middle_A": {"N": 0.1}}, "structure": {"cell": {"a": 3.515, "c": 8.04}, "sites": [["Hf", "2d", "1/3", "2/3", 0.3358], ["C", "1a", 0, 0, 0], ["N", "2c", 0, 0, 0.1524], ["N", "2d", "1/3", "2/3", 0.6057]], "relaxed_in": "r²SCAN", "starting_structure": "a calculated one, made by putting other elements into a structure from the Materials Project or the Crystallography Open Database and relaxing it with the learned potential PET-OMat", "slab": {"atoms": 21, "thickness_A": 24.1, "surface_cell": {"a": 3.51, "b": 3.51, "gamma": 120.0}}}, "ground_state": {"method": "r²SCAN", "program": "dft", "energy_above_hull_meV_per_atom": 0, "magnetic_order": "none"}, "run_times": {"this_property": ["The learned potential PET-OMat, first guess at the structure, which DFT may not use (7 atoms): 12 s on 4 vCPUs (AMD EPYC).", "The learned potential PET-OMat, screening and relaxations of candidate slabs, 3 runs (at most 128 atoms): from 33 s (1 face) to 11 min (13 faces) on 16 vCPUs (AMD EPYC), summing to 14 min.", "r²SCAN relaxation in a fixed cell, 4 runs (cell with vacuum, 8 steps): from 11 s (28 atoms, 10 k-points) to 55 s (84 atoms, 6 k-points) on 16 vCPUs (AMD EPYC), summing to 2.1 min.", "r²SCAN relaxation in a fixed cell, 2 runs (25 k-points, cell with vacuum): 8 s (21 atoms, 2 steps) and 11 s (14 atoms, 5 steps) on 4 vCPUs (AMD EPYC).", "r²SCAN single point, 9 runs: from 5 s (7 atoms, 108 k-points) to 47 s (56 atoms, 4 k-points, cell with vacuum) on 4 vCPUs (AMD EPYC), summing to 2.3 min.", "r²SCAN single point, 3 runs (cell with vacuum): from 19 s (42 atoms, 18 k-points) to 25 s (84 atoms, 9 k-points) on 16 vCPUs (AMD EPYC), summing to 63 s.", "r²SCAN single point with band energies, 2 runs (cell with vacuum): 38 s (42 atoms, 18 k-points, bands at 38 k-points) and 91 s (84 atoms, 9 k-points, bands at 16 k-points) on 16 vCPUs (AMD EPYC).", "r²SCAN single point with band energies, 3 runs: from 5 s (7 atoms, 72 k-points, bands at 1 k-point) to 19 s (21 atoms, 36 k-points, bands at 19 k-points, cell with vacuum) on 4 vCPUs (AMD EPYC), summing to 30 s.", "HSE06 single point with band energies (7 atoms, 144 k-points, bands at 1 k-point): 11 s on 16 vCPUs (AMD EPYC).", "HSE06 single point, 3 runs (cell with vacuum): from 18 s (14 atoms, 16 k-points) to 15 min (56 atoms, 4 k-points) on 16 vCPUs (AMD EPYC), summing to 20 min.", "Together these used 11 vCPU-hours.", "These runs were for 3 cuts of its faces together."]}}